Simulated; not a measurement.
{"formula": "K4Ce3HfS8", "space_group": "R-3m", "property": "electric field gradients and quadrupole couplings", "method": {"name": "r²SCAN+rVV10", "program": "dft", "known_error": "These runs use the DFT code's usual PAW data, as the ground state did."}, "notes": ["The gradients are for atoms at rest. Vzz is the tensor's principal value of largest size. A coupling is the size of eQVzz/h, for the isotope's tabulated quadrupole moment Q (Stone, IAEA, INDC(NDS)-0833, 2021). A site's number counts its element's sites in the structure's order.", "Spin–orbit coupling is left out, which can move the gradients at and beside Ce and Hf. In our tests it moved some heavy elements' by next to nothing, and Bi's in Bi₂Se₃ by over half.", "The gradients are those of the magnetic state, whose order, uneven filling of the orbitals or slight distortion can give a site a gradient or an asymmetry that the structure's symmetry forbids. Where it makes a site's atoms differ, the largest is given. An NQR line leaves out the hyperfine field of that order, which would split it.", "The remaining notes are on the crystal's structure and ground state.", "r²SCAN leaves the 4f electron of trivalent Ce at the Fermi level, which can make an insulator a metal. A partly filled 4f shell has several states in r²SCAN, and a calculation can end in one that is up to 0.1 eV per atom above the lowest.", "r²SCAN+rVV10 can give a metal moments that are too large, or that the real one lacks, and can choose the wrong order."], "caution": "Some of these results are doubtful; see the notes after them.", "values": {"sites": {"K1": {"Vzz_1e21_V_per_m2": -1.03, "asymmetry": 0.0, "Vzz_axis": "along c", "isotope": "39K", "quadrupole_coupling_size_MHz": 1.5, "highest_NQR_line_MHz": 0.749}, "K2": {"Vzz_1e21_V_per_m2": -1.82, "asymmetry": 0.67, "Vzz_axis": "along c", "isotope": "39K", "quadrupole_coupling_size_MHz": 2.65, "highest_NQR_line_MHz": 1.42}, "Ce": {"Vzz_1e21_V_per_m2": null}, "Hf": {"Vzz_1e21_V_per_m2": -2.72, "asymmetry": 0.01, "isotope": "177Hf", "quadrupole_coupling_size_MHz": 222, "highest_NQR_line_MHz": 47.5}, "S1": {"Vzz_1e21_V_per_m2": 0.54, "asymmetry": 0.06, "isotope": "33S", "quadrupole_coupling_size_MHz": 0.908, "highest_NQR_line_MHz": 0.454}, "S2": {"Vzz_1e21_V_per_m2": 3.3, "asymmetry": 0.17, "isotope": "33S", "quadrupole_coupling_size_MHz": 5.54, "highest_NQR_line_MHz": 2.78}}}, "structure": {"cell": {"a": 8.164, "c": 21.871}, "sites": [["K", "3a", 0, 0, 0], ["K", "9e", 0.5, 0, 0], ["Ce", "9d", 0.5, 0, 0.5], ["Hf", "3b", 0, 0, 0.5], ["S", "6c", 0, 0, 0.2396], ["S", "18h", 0.1528, 0.8472, 0.5678]], "relaxed_in": "r²SCAN+rVV10", "starting_structure": "a calculated one from the Alexandria database"}, "ground_state": {"method": "r²SCAN+rVV10", "program": "dft", "energy_above_hull_meV_per_atom": 43, "magnetic_order": "ferrimagnetic", "kind_of_order_is_decided_in_this_method": false}, "notes_on_the_results": {"notes": ["In 10²¹ V/m², Vzz comes out as +5.99 (asymmetry 0.19) at Ce. That isn't given as a value, since the f shell may be partly filled, and this calculation can't be relied on for which of its orbitals are filled.", "At Hf, S1 and S2, a coarser mesh of k-points may change the gradient by up to a quarter, or by 0.04 × 10²¹ V/m² where it is small.", "The remaining notes are on the crystal's structure and ground state.", "The magnetic order is undecided, since the states that were compared may fill their orbitals differently.", "A further run with spin–orbit coupling ended with markedly other moments than the ground state's, which may or may not be the coupling's doing."]}, "run_times": {"this_property": ["r²SCAN+rVV10 single point with electric field gradients (16 atoms, 448 k-points, spin-polarised): 6.7 min on 16 vCPUs (Intel Xeon).", "r²SCAN+rVV10 single point with electric field gradients on a coarser k-mesh as a check (16 atoms, 6×6×6 k-mesh, spin-polarised): 5.3 min on 4 vCPUs (Intel Xeon).", "Together these used 2.1 vCPU-hours."]}}